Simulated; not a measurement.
{"formula": "SrCo2Ga", "space_group": "P6_3/mmc", "property": "magnetic ground state among collinear orders", "method": {"name": "r²SCAN", "program": "dft", "known_error": "On metals of V to Ni other than oxides and halides in our tests, it told rightly whether a magnet has a net moment or is an antiferromagnet in 82 of 96, made strong magnets' net moments 14% too large on average, and gave moments to 13 of 22 that have no magnetic order. Its competing phases and elements may have used any of our builds. Put on one zero, their energies agreed within 0.13 meV per atom in nine of ten, but about one magnetic run in fifty ended in another state."}, "notes": ["The moments are spins alone, and a site's is that within a sphere whose radius is about 0.4 of its atom's shortest bond.", "r²SCAN puts the magnetic metals Cr, Fe and Co too low in energy beside many of their compounds, so one that has been made can seem unstable, most of all where that element is among its competing phases.", "Plain r²SCAN's moments in the antiferromagnetic metals that we tested were about right where the measured ones are large, but 1 to 2 μB too high where those are about 2 μB or less. Plain r²SCAN also gives moments, small or large, to many metals that have no magnetic order."], "caution": "Some of these results are doubtful; see the notes after them.", "values": {"magnetic_order": "antiferromagnetic", "kind_of_order_is_decided_in_this_method": true, "net_moment_μB_per_formula_unit": 0.0, "site_moments_μB": {"Co": [1.67, -1.67], "Ga": [0.04, -0.04]}, "list_of_orders": [{"order": "the ground state's order (spins opposed in none of the Co–Co pairs at 2.43 Å and all at 5.05 Å)", "energy_meV_per_magnetic_atom": -5.1}, {"order": "parallel spins", "energy_meV_per_magnetic_atom": 0}, {"order": "spins opposed in 1/3 of the Co–Co pairs at 2.43 Å and all at 5.05 Å", "energy_meV_per_magnetic_atom": 130}, {"order": "spins opposed in 1/3 of the Co–Co pairs at 2.43 Å and none at 5.05 Å", "energy_meV_per_magnetic_atom": 133}, {"order": "spins opposed in all of the Co–Co pairs at 2.43 Å and all at 5.05 Å (0.7 μB on Co)", "energy_meV_per_magnetic_atom": 383}]}, "structure": {"cell": {"a": 4.163, "c": 10.837}, "sites": [["Sr", "2c", "1/3", "2/3", 0.25], ["Co", "4f", "1/3", "2/3", 0.517], ["Ga", "2a", 0, 0, 0]], "relaxed_in": "r²SCAN", "starting_structure": "a calculated one from the Alexandria database"}, "ground_state": {"method": "r²SCAN", "program": "dft", "energy_above_hull_meV_per_atom": 116}, "notes_on_the_results": {"notes": ["By their coarse meshes of k-points, the list's energies can be several meV off.", "Spins are parallel out to 4.82 Å, and opposed in all of the Co–Co pairs at 5.05 Å and in all at 5.79 Å. The spins form alternating (001) layers, 5.4 Å apart.", "This is the lowest state found from 11 collinear starts. The list's distances and energies, per Co, are from rougher runs with fewer k-points, on the structure relaxed from parallel spins. With the full k-points, and relaxed only where that promised a gain, this state lies 4.8 meV per Co below parallel spins. Relaxing this order promised next to no gain, so its structure is the one to which the parallel start relaxed. The list leaves out further states, from +146 up."]}}